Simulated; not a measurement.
{"formula": "La2Zr2O7", "space_group": "Fd-3m", "property": "large polarons", "method": {"name": "r²SCAN, by Fröhlich's model and Feynman's solution of it, from the band masses, the Born charges and the vibrations at Γ", "program": "dft", "known_error": "In our tests on six simple semiconductors and halides, the electrons' coupling lay within 20% of the value that follows from measurements in five (listed by Devreese, arXiv:cond-mat/0004497) and was half of it in CuCl (whose measured phonon we took from memory), and holes, edges of d or f bands and compounds of Pb, Bi or Po weren't tested."}, "notes": ["Masses are in electron masses, at the polar phonons' energy from each band edge, and α is the Fröhlich coupling. The model leaves out short-range forces, which can trap a carrier whatever its α.", "The remaining notes are on the crystal's structure and ground state.", "The gap in r²SCAN is typically 20 to 30% too narrow, by our tests."], "caution": "The crystal's structure or ground state is in some doubt; see the notes after the results.", "values": {"electron_frohlich_coupling": 2.97, "electron_polaron_binding_meV": 219, "electron_polaron_mass_m_e": 2.8, "hole_frohlich_coupling": null, "hole_polaron_binding_meV": null, "hole_polaron_mass_m_e": null, "mean_longitudinal_polar_phonon_meV": 71}, "structure": {"origin_choice": 2, "cell": {"a": 10.814}, "sites": [["La", "16c", 0, 0, 0], ["Zr", "16d", 0.5, 0.5, 0.5], ["O", "8a", 0.125, 0.125, 0.125], ["O", "48f", 0.4184, 0.125, 0.125]], "relaxed_in": "r²SCAN", "starting_structure": "a measured one from the Crystallography Open Database"}, "ground_state": {"method": "r²SCAN", "program": "dft", "energy_above_hull_meV_per_atom": 0, "magnetic_order": "none"}, "notes_on_the_results": {"notes": ["ε∞ is 4.46 and ε₀ is 30.2, and 1/ε∞ − 1/ε₀, as a mean over directions, is 0.191. The longitudinal polar modes that screen most lie between 56 and 81 meV.", "Electrons, at Γ: the conductivity mass is 1.5, and α uses ⟨√m⟩² = 1.2. Summed over the polar modes, α is 2.97, and with a mean phonon of 71 meV the length √(ħ/2mω) is 6.7 Å. The polaron is bound by 219 meV, and its mass is 2.8.", "Holes, at Γ: the conductivity mass is 1.9, and α uses ⟨√m⟩² = 1.3, over 3 bands. Summed over the polar modes, α is 3.02, and with a mean phonon of 71 meV the length √(ħ/2mω) is 6.5 Å. The polaron is bound by 223 meV, and its mass is 3.6. The bands' mixing, which is left out, would make the polaron heavier. By direction and band, the masses run from about 0.40 to 2.5 or more, so one mass stands for them only roughly. The band is no ellipsoid, and by a rough estimate its warping could change the polaron's mass by over a fifth. None of these numbers for the holes counts as a value, since in r²SCAN another valley at X, or a flat stretch of the band, lies within 0.05 eV of their edge, and the model leaves that out.", "Each band within 0.12 eV of an edge is calculated out to 0.4 Å⁻¹ from it, and interpolated smoothly between the calculated directions. The conductivity mass is from the carriers' mean squared speed in those bands, by Boltzmann's weights. Their kT is set to two fifths of the phonons' energy, so that a parabolic band's current would be carried at that energy.", "For the coupling and the range of masses, a band is taken as a parabola in each direction, which understates α and the polaron's mass where it flattens further out. Where it doesn't reach the phonons' energy, the parabola is fitted where it comes nearest to that, and is rough. In the coupling, a split-off band counts by its Boltzmann factor at 300 K, or is left out if it's over 0.04 eV away and flat in some direction. A polaron's mass is the conductivity mass times the factor that Feynman's whole solution gives for the ellipsoid that best fits its band.", "The remaining notes are on the crystal's structure and ground state.", "Learned potentials relaxed some other structures of this formula and put them higher, and DFT didn't calculate them, so one may still be lower."]}, "run_times": {"this_property": ["r²SCAN DFPT Γ-point phonons, permittivity and Born charges with their ground state (22 atoms, 3×3×3 k-mesh, 4×4×4 k-mesh for the field's response in a reduced basis): 3.0 min on 16 vCPUs (AMD EPYC).", "r²SCAN single point with band energies (22 atoms, 3×3×3 k-mesh, bands at 49 k-points): 10 s on 16 vCPUs (Intel Xeon).", "r²SCAN single point with band energies, 2 runs (22 atoms, 3×3×3 k-mesh, bands at 3 k-points): 4 to 7 s each on 4 vCPUs (AMD EPYC).", "Together these used 51 vCPU-minutes."]}}